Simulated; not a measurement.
{"formula": "LiZnAs", "space_group": "F-43m", "property": "relaxed structure and formation energy", "method": {"name": "r²SCAN", "program": "dft", "known_error": "On compounds other than oxides and halides in our tests, it missed measured formation enthalpies by 0.06 eV per atom and volumes by 1.6% on average. Its competing phases and elements may have used any of our builds. Put on one zero, their energies agreed within 0.13 meV per atom in nine of ten, but about one magnetic run in fifty ended in another state."}, "notes": ["A learned potential took the relaxation's first steps, and DFT finished it. No distortion of lower symmetry was looked for, except any that an order of spins or orbitals brings, so the crystal may be unstable against one.", "The hull is built from a list of measured and predicted phases of these elements, in the same method. Most of those were relaxed by a learned potential and then loosely by DFT, which in a few left the potential's cell as it was.", "The formation energy is relative to bcc Li, hcp Zn and black As (not its usual form).", "The gap in r²SCAN is typically 20 to 30% too narrow, by our tests."], "values": {"formation_energy_eV_per_atom": -0.626, "energy_above_hull_meV_per_atom": 0, "cohesive_energy_eV_per_atom": 2.6, "band_gap_eV": 1.22, "gap_is_direct": true, "least_direct_gap_eV": 1.22, "density_g_per_cm3": 4.75, "volume_Å3_per_atom": 17.16, "magnetic_order": "none", "dimensions_of_bonding": 3, "is_polar": false, "nearest_neighbours_Å": {"Li–As": 2.56, "Zn–As": 2.56}, "neighbours": {"Li": "4 As at 2.56 Å and 6 Zn at 2.95 Å [LiAs₄ tetrahedron]", "Zn": "4 As at 2.56 Å and 6 Li at 2.95 Å [ZnAs₄ tetrahedron]", "As": "4 Zn at 2.56 Å and 4 Li at 2.56 Å [AsZn₄Li₄ cube]"}, "lowest_mixture_of_other_formulas": [{"formula": "LiZn4As3", "space_group": "R-3m", "share_of_atoms": 0.667, "formation_energy_eV_per_atom": -0.344, "structure_is_by_analogy": true}, {"formula": "Li3As", "space_group": "P6_3/mmc", "share_of_atoms": 0.333, "formation_energy_eV_per_atom": -0.823, "structure_is_from": "the Materials Project"}], "energy_above_that_mixture_meV_per_atom": -123}, "measured": ["The measured band gap is 1.51 eV, a direct gap, at 300 K, from the optical absorption edge, taken here to be of the form with space group F-43m (Kuriyama et al., Physical Review B, 1994).", "A measured gap includes the effects of vibrations and of spin–orbit coupling, which usually narrow it, and an optical one is lower again by the exciton's binding. Where the gap is indirect, a value that isn't said to be direct or indirect may be the lowest direct gap.", "Measured: band gap 1.51 eV.", "Measured: density 4.58 g/cm³ (zincblende)."], "structure": {"cell": {"a": 5.905}, "sites": [["Li", "4a", 0, 0, 0], ["Zn", "4b", 0.5, 0.5, 0.5], ["As", "4c", 0.25, 0.25, 0.25]], "relaxed_in": "r²SCAN", "before_relaxation": {"source": "a calculated one from the Materials Project", "space_group": "F-43m", "cell": {"a": 5.905}, "sites": [["Li", "4a", 0, 0, 0], ["Zn", "4b", 0.5, 0.5, 0.5], ["As", "4c", 0.25, 0.25, 0.25]]}}, "notes_on_the_results": {"notes": ["Through its 4 As, Li shares edges with 6 Zn, and corners with 12 Li (Li–As–Li 109°) and 4 Zn. Through its 4 As, Zn shares edges with 6 Li, and corners with 4 Li and 12 Zn (Zn–As–Zn 109°).", "Learned potentials relaxed some other structures of this formula and put them higher, and DFT didn't calculate them, so one may still be lower. The nearest are in space groups P6_3mc and P4/nmm, and are estimated to lie about 40 and 75 meV per atom higher.", "The relaxed crystal is itself among the listed phases, one from the Materials Project, and the Materials Project or the COD lists a sample in its space group.", "No moments survive from a start with parallel spins.", "The band gap is direct, at Γ."]}, "run_times": {"relaxation_and_ground_state": ["r²SCAN single point, 2 runs (3 atoms): 5 s (6×6×6 k-mesh, spin-polarised) and 5 s (9×9×9 k-mesh) on 4 vCPUs (AMD EPYC).", "r²SCAN relaxation (3 atoms, 6×6×6 k-mesh, 2 steps): 4 s on 4 vCPUs (AMD EPYC).", "r²SCAN single point with band energies, 2 runs (3 atoms, 6×6×6 k-mesh): 3 s (bands at 2 k-points) and 6 s (bands at 45 k-points) on 4 vCPUs (AMD EPYC).", "Together these used 92 vCPU-seconds."]}}